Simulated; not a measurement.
{"formula": "NaTlZnCl4", "space_group": "P2_1/m", "property": "orbital make-up of the electronic states", "method": {"name": "r²SCAN+rVV10, with Löwdin's projections of the states", "program": "our DFT code", "known_error": "In our tests on 61 crystals, our DFT code and VASP agreed within 0.05 eV on a centre and 1 point on a share nine times in ten, but another choice of orbitals often changes a share by 10 to 60% of itself, and typically moves a centre by 0.1 eV, or by 0.3 for an early metal's d and 0.7 for a metal's p."}, "notes": ["Our DFT code projects the states on free atoms' orbitals, made orthogonal by Löwdin's method, and our own script averages over energy, so counts and shares are approximate.", "A shell's centre is the mean energy of the middle 80% of its filled states, over all its element's atoms, and its marks are the means around their 10% and 90% points. Its count includes its share of the bonds, so a formally empty shell has one too.", "In our tests against measurement (in arXiv:1505.05245 and arXiv:2007.11150), r²SCAN put the d states of Zn and Cd 1.6 to 3.2 eV too high.", "Energies are from the valence-band top, and states are counted down to −17 eV. A shell may have gaps between its marks, so its centre is a mean and needn't be a level. Weight in a distant band can pull a mark far out, and the centre too.", "The shares of the highest filled and the lowest empty state are means over any states that are degenerate with them. Those within 0.3 eV can differ, since a flatter band nearby can outweigh that state.", "The rest of the states lies in shells that aren't named, such as most elements' outer s, or in no orbital, as between the atoms. Most metals' empty p shells aren't projected on, so their neighbours' counts and shares take in part of that weight.", "These states are calculated without spin–orbit coupling, which would split Tl 6p.", "The remaining notes are on the crystal's structure and ground state.", "Without spin–orbit coupling, the gap in r²SCAN+rVV10 of a halide of Tl or Pb is typically about 10% too narrow.", "With spin–orbit coupling a gap in r²SCAN+rVV10 is usually too narrow, so it needn't be nearer the real one than the gap without."], "values": {"filled_shells": {"Tl 6s": {"electrons_per_atom": 2.0, "centre_eV": -2.79, "lower_mark_eV": -4.6, "upper_mark_eV": -0.4}, "Tl 6p": {"electrons_per_atom": 0.7, "centre_eV": null, "lower_mark_eV": null, "upper_mark_eV": -1.3}, "Zn 3d": {"electrons_per_atom": 10.0, "centre_eV": -5.24, "lower_mark_eV": -5.4, "upper_mark_eV": -3.8}, "Cl 3p": {"electrons_per_atom": 5.6, "centre_eV": -1.67, "lower_mark_eV": -3.8, "upper_mark_eV": -0.7}}, "shares_within_0.3_eV_of_the_valence_band_top_percent": {"Cl 3p": 70, "Tl 6s": 26, "Zn 3d": 3, "the rest": 1}, "shares_within_0.3_eV_of_the_conduction_band_bottom_percent": {"Tl 6p": 69, "Cl 3p": 9, "the rest": 22}, "shares_of_the_highest_filled_state_percent": {"Cl 3p": 71, "Tl 6s": 26, "Zn 3d": 3, "the rest": 1}, "shares_of_the_lowest_empty_state_percent": {"Tl 6p": 75, "Cl 3p": 9, "the rest": 16}}, "structure": {"cell": {"a": 6.572, "b": 6.839, "c": 8.453, "beta": 108.01}, "sites": [["Na", "2e", 0.2236, 0.25, 0.0569], ["Tl", "2e", 0.2446, 0.25, 0.5606], ["Zn", "2e", 0.7748, 0.25, 0.178], ["Cl", "2e", 0.551, 0.25, 0.9171], ["Cl", "2e", 0.5897, 0.25, 0.3622], ["Cl", "4f", -0.0069, 0.4954, 0.7785]], "relaxed_in": "r²SCAN+rVV10", "starting_structure": "a calculated one from the Alexandria database"}, "ground_state": {"method": "r²SCAN+rVV10", "program": "our DFT code", "energy_above_hull_meV_per_atom": 20, "magnetic_order": "none"}, "notes_on_the_results": {"notes": ["Part of Tl 6p lies far down, among the s bands, which pull its lower mark down to −14.2 eV, and can pull its centre too, which comes out at −4.95 eV, so neither is given as a value."]}, "run_times": {"this_property": ["Our DFT code, r²SCAN+rVV10 single point with density of states (14 atoms, 48 k-points, 504-point k-mesh for the density of states): 40 s on 16 vCPUs (Intel Xeon)."]}}